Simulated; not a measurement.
{"formula": "CuInNpSe3", "space_group": "Cmcm", "property": "altermagnetism and spin splitting", "method": {"name": "r²SCAN+rVV10", "program": "dft", "known_error": "Its classing of a given order agreed with a second analysis for all 137 antiferromagnets in our tests, so it is as sure as the calculated order and structure."}, "notes": ["These values belong to the calculated collinear order, which may well not be the real one, and another order would have others.", "In the calculated order, spins are opposed in all of the Np–Np pairs at 4.05 Å and in none at 5.30 Å. The real crystal's pattern can be another.", "The values leave out spin–orbit coupling.", "The remaining notes are on the crystal's structure and ground state.", "A partly filled 5f shell has several states in r²SCAN, and a calculation can end in one that is up to 0.1 eV per atom above the lowest, with another gap and another ranking of the magnetic orders.", "The moments on neptunium are the spins alone, without the orbital moment, which opposes the spin and is usually as large or larger. The real moments on neptunium, and their order, may be quite different, or they may vanish.", "r²SCAN puts the filled 5f levels of neptunium too high and the empty ones too low, so the real gap may be much wider than r²SCAN's.", "r²SCAN+rVV10 can choose the wrong magnetic order, or give one to a crystal that really has none."], "caution": "The crystal's structure or ground state is in some doubt; see the notes after the results.", "values": {"is_altermagnet": false, "largest_spin_moment_within_a_sphere_μB": 3.1, "best_other_order_less_best_altermagnet_meV_per_magnetic_atom": -5.4}, "structure": {"cell": {"a": 4.051, "b": 14.107, "c": 10.592}, "sites": [["Cu", "4c", 0, 0.4656, 0.25], ["In", "4c", 0, 0.7498, 0.25], ["Np", "4a", 0, 0, 0], ["Se", "4c", 0, 0.068, 0.25], ["Se", "8f", 0, 0.3674, 0.0626]], "relaxed_in": "r²SCAN+rVV10", "starting_structure": "a calculated one from the Alexandria database"}, "ground_state": {"method": "r²SCAN+rVV10", "program": "dft", "energy_above_hull_meV_per_atom": 84, "magnetic_order": "antiferromagnetic"}, "notes_on_the_results": {"notes": ["It isn't an altermagnet, since a translation takes one spin's atoms to the other's, which makes the two spins' bands the same at every k-point. Of the orders that were searched, the best altermagnet lies 5.4 meV per Np higher. That compares the best order of each sort on the structure and k-points of the search's rougher runs, and so leaves out what each gains by relaxing.", "The remaining notes are on the crystal's structure and ground state.", "The ground state's band edges weren't searched for again with spin–orbit coupling, so its gap with that may be too wide."]}}